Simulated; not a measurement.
{"formula": "Sr4BiPI2", "space_group": "P2/m", "property": "spin–orbit splittings at the band edges", "method": {"name": "r²SCAN with spin–orbit coupling", "program": "dft", "known_error": "In our tests on 11 semiconductors with no atom heavier than tellurium, r²SCAN's split-off energies were typically 5% under the measured ones (in Carrier and Wei, arXiv:cond-mat/0403409), while its gaps are usually too narrow, and its spin splittings have had only one test against measurement (Sakano et al., arXiv:1205.3005)."}, "notes": ["The bands, and so the gap, were made self-consistent with spin–orbit coupling, with no atom moved.", "The crystal has an inversion, which with time reversal keeps every level twofold, so no band's spins are split.", "The remaining notes are on the crystal's structure and ground state.", "The ground state's two gaps alone don't show whether spin–orbit coupling has inverted the bands.", "Without spin–orbit coupling, the gap in r²SCAN+rVV10 of a compound of Pb, Bi or Po can be far wider than the real one, as it is in PbTe and Bi₂Te₃.", "With spin–orbit coupling a gap in r²SCAN+rVV10 is usually too narrow, unless the bands are inverted, so it needn't be nearer the real one than the gap without."], "caution": "Some of these results are doubtful; see the notes after them.", "structure": {"cell": {"a": 8.156, "b": 4.685, "c": 8.256, "beta": 109.25}, "sites": [["Sr", "2m", 0.2799, 0, 0.7981], ["Sr", "2n", 0.2535, 0.5, 0.2077], ["Bi", "1a", 0, 0, 0], ["P", "1e", 0.5, 0.5, 0], ["I", "1f", 0, 0.5, 0.5], ["I", "1g", 0.5, 0, 0.5]], "relaxed_in": "r²SCAN+rVV10", "starting_structure": "a calculated one from the Alexandria database"}, "values": {"r²SCAN_gap_without_the_coupling_eV": 1.16, "r²SCAN_gap_with_the_coupling_eV": 0.88, "valence_top_at": "Γ", "conduction_bottom_at": "Γ", "valence_spin_splitting_meV": 0, "valence_spin_splitting_coefficient_α_eV_Å": 0, "conduction_spin_splitting_meV": 0, "conduction_spin_splitting_coefficient_α_eV_Å": 0}, "ground_state": {"method": "r²SCAN+rVV10", "program": "dft", "energy_above_hull_meV_per_atom": 29, "magnetic_order": "none"}, "notes_on_the_results": {"notes": ["In so narrow a gap the coupling may have inverted the bands, which this calculation doesn't check.", "Without the coupling, the valence edge at Γ has three levels within 602 meV. With it, the second pair of levels there lies 451 meV lower than the first, and the third 1.18 eV lower. The closest fit to one threefold level has a split-off energy of 860 meV. That doesn't count as a value, since levels so far apart may be unrelated, and fit by chance.", "Without the coupling, the conduction edge isn't a threefold level that lies clear of the other bands, so it gets no split-off energy."]}, "run_times": {"this_property": ["r²SCAN single point, 2 runs (8 atoms): 10 s (32 k-points) and 20 s (120 k-points) on 4 vCPUs (Intel Xeon).", "r²SCAN single point with band energies, 2 runs (8 atoms, 32 k-points): 15 s (bands at 19 k-points) and 20 s (bands at 88 k-points) on 4 vCPUs (Intel Xeon).", "r²SCAN+SOC single point with band energies (8 atoms, 32 k-points, with a search for the band edges over many further k-points): 11 s on 16 vCPUs (Intel Xeon).", "Together these used 7.3 vCPU-minutes."]}}